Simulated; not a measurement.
{"material": "amorphous Bi₆₁Nb₃₉ oxide", "family": "optical oxide films and glasses", "design": {"base": "Bi", "second": "Nb", "second_percent": 39, "third": null, "third_percent": 0, "fourth": null, "fourth_percent": 0}, "nominal_atomic_percent": {"Bi": 21.11, "Nb": 13.49, "O": 65.4}, "method": "One cell of this glass, which learned potentials quenched from the melt and DFT then relaxed. One cell's values scatter about the glass's. Springs kept the hot anions from pairing. So fast a quench leaves more disorder than a real glass has, and the composition may really crystallise or unmix. VASP then calculated the cells in r²SCAN+rVV10 at one k-point, without spin. A cell counts as relaxed if no force is over 0.15 eV/Å. A learned potential proposes how the ions follow a strain or a field, and directions in which it slides are pinned. That can leave one cell's modulus a fifth too high. The moduli are Voigt's averages, an upper bound. Neighbours are counted within 1.32 times the cation's usual distance to its three nearest anions, and their means are over the cations. The mean bond length averages each kind of bond's median. The formation energy is from the elements' crystals and molecules, whose runs had their own cutoff and k-meshes, with no correction. The electrons' responses are plain r²SCAN's. The spectrum is of independent electrons on a finer mesh, with the empty bands raised by HSE06's shift. Tauc's line is fitted where α is 30,000 to 200,000 per cm, and no gap is given where it ends well below the cells' lowest transitions. The index is at 633 nm, from ε∞ in a finite field, with that spectrum's dispersion.", "check_against_measurements": {"summary": "Against measurements on dense films and bulk glasses of oxides and oxynitrides, this method's mean error, and its root-mean-square error in a change, were: density 1% low and 5% (45 cases); Young's modulus 18% low and 21% (29 cases); index 1% high and 3% (34 cases); dielectric constant κ 3% low and 37% (76 cases); Tauc gap 13% low and 23% (31 cases, and 1 with no value). Over amorphous materials of all sorts, they were 1% high and 2% for 50 bond lengths, and 1% high and 13% for 53 coordination numbers. No formation energy or thermal conductivity was compared.", "properties": {"density": {"bar": "met", "least_change_taken_as_resolved": "12%"}, "Young's modulus": {"bar": "missed, with an error in a change of 21% (23% among films), against a bar of 11% and 64% for predicting no change", "least_change_taken_as_resolved": "26%"}, "refractive index": {"bar": "missed, with an error in a change of 4.1% among films, against a bar of 3.5% and 19% for predicting no change", "least_change_taken_as_resolved": "7%"}, "dielectric constant κ": {"bar": "missed, with an error in a change of 37% (45% among films), against a bar of 15% and 90% for predicting no change", "least_change_taken_as_resolved": "57%"}, "Tauc gap": {"bar": "missed, with an error in a change of 23%, against a bar of 9% and 39% for predicting no change", "least_change_taken_as_resolved": "26%"}, "mean bond length": {"bar": "missed, with an error in a change of 2.7% among films, against a bar of 2% and 22% for predicting no change", "least_change_taken_as_resolved": "4%"}, "mean coordination number": {"bar": "missed, with an error in a change of 13% (15% among films), against a bar of 10% and 69% for predicting no change", "least_change_taken_as_resolved": "17%"}}}, "atoms_in_the_cell": {"Bi": 22, "Nb": 14, "O": 68}, "density_g_per_cm3": 7.059, "youngs_modulus_gpa": 51.453, "mean_coordination": 5.556, "mean_bond_length_angstrom": 2.164, "formation_energy_ev_per_atom": -2.073, "bulk_modulus_gpa": 40.007, "shear_modulus_gpa": 20.01, "failures": [], "structure_from_the_learned_potential": {"cubic_cell_side_angstrom": 11.968, "positions_angstrom": {"Bi": [[7.331, 8.831, 9.112], [3.598, 2.836, 11.255], [10.841, 9.043, 0.013], [8.558, 6.429, 6.277], [9.574, 9.497, 3.253], [6.227, 3.977, 5.647], [1.681, 9.124, 2.547], [9.862, 3.312, 7.003], [6.012, 7.102, 3.503], [5.925, 1.398, 8.935], [7.927, 2.581, 0.259], [2.924, 3.936, 8.016], [1.418, 8.25, 6.282], [10.591, 6.453, 9.054], [7.607, 11.089, 11.911], [4.852, 0.943, 5.636], [10.672, 0.536, 9.526], [0.517, 1.2, 6.383], [11.363, 0.312, 1.876], [8.177, 0.648, 3.649], [5.061, 10.555, 2.57], [2.549, 4.156, 4.748]], "Nb": [[11.744, 6.038, 1.679], [3.617, 10.289, 8.227], [6.942, 5.129, 9.365], [6.866, 9.751, 5.358], [0.105, 3.446, 10.978], [8.972, 4.528, 3.19], [4.706, 6.678, 7.373], [2.497, 0.926, 2.548], [1.886, 6.605, 10.673], [2.111, 11.701, 11.114], [10.103, 9.853, 7.306], [4.64, 8.971, 11.646], [7.836, 6.735, 0.297], [4.848, 2.824, 2.612]], "O": [[2.828, 10.962, 2.923], [8.913, 2.848, 2.482], [1.578, 2.251, 10.749], [9.07, 7.76, 11.276], [6.262, 2.045, 6.87], [2.258, 10.06, 6.891], [3.717, 0.719, 11.279], [9.42, 10.159, 1.132], [10.671, 2.237, 11.085], [6.642, 9.413, 7.16], [7.298, 5.328, 3.533], [5.985, 3.024, 1.158], [10.125, 11.605, 3.529], [2.391, 11.27, 9.243], [11.696, 1.936, 8.285], [3.497, 7.473, 11.104], [4.007, 8.352, 7.754], [0.785, 0.898, 3.405], [11.445, 8.535, 7.146], [5.799, 6.466, 5.866], [5.241, 9.206, 4.622], [7.321, 7.647, 1.815], [8.996, 9.988, 5.797], [1.543, 0.565, 0.942], [7.854, 0.661, 1.46], [7.5, 0.977, 10.849], [1.55, 3.137, 6.418], [10.698, 5.331, 3.163], [0.136, 11.588, 10.762], [10.42, 5.457, 7.139], [10.799, 7.722, 1.681], [5.565, 10.711, 0.427], [6.37, 6.972, 8.677], [9.331, 10.181, 8.976], [2.116, 4.777, 10.776], [4.318, 8.721, 1.586], [4.529, 0.8, 2.585], [4.101, 3.529, 6.156], [10.895, 2.237, 5.565], [0.413, 6.951, 11.805], [0.811, 9.062, 4.431], [3.154, 2.638, 1.534], [6.653, 5.602, 11.246], [4.691, 9.822, 9.841], [1.292, 6.33, 2.501], [8.764, 5.424, 9.651], [2.631, 10.101, 11.784], [7.634, 8.089, 4.534], [8.921, 7.835, 7.89], [7.541, 4.859, 7.399], [8.792, 5.373, 1.213], [4.874, 5.098, 8.518], [11.062, 11.425, 7.366], [1.344, 7.038, 9.024], [8.967, 4.09, 5.094], [6.528, 11.661, 5.246], [4.01, 2.309, 8.986], [6.01, 2.258, 4.102], [6.723, 3.288, 9.652], [7.656, 10.483, 3.371], [11.572, 4.581, 9.628], [3.015, 2.21, 4.01], [3.127, 5.946, 6.665], [0.012, 10.235, 1.769], [4.678, 11.6, 7.51], [11.891, 4.351, 0.659], [6.27, 8.188, 11.425], [4.52, 4.458, 3.461]]}}, "structure_relaxed_by_dft": {"cubic_cell_side_angstrom": 11.801, "positions_angstrom": {"Bi": [[7.091, 8.785, 9.023], [3.635, 2.813, 11.032], [10.86, 8.986, 11.759], [8.447, 6.337, 6.229], [9.505, 9.313, 3.234], [6.205, 3.949, 5.557], [1.716, 8.976, 2.562], [9.719, 3.172, 7.04], [5.909, 6.97, 3.308], [5.851, 1.276, 8.753], [7.983, 2.514, 0.188], [2.764, 3.811, 7.86], [1.385, 8.11, 6.215], [10.389, 6.42, 9.039], [7.604, 10.844, 11.775], [4.682, 1.038, 5.484], [10.419, 0.517, 9.434], [0.441, 1.166, 6.129], [11.15, 0.322, 1.843], [8.061, 0.655, 3.641], [5.047, 10.482, 2.529], [2.512, 4.269, 4.648]], "Nb": [[11.59, 5.959, 1.737], [3.539, 10.178, 8.052], [6.703, 5.026, 9.337], [6.736, 9.576, 5.234], [0.146, 3.366, 10.923], [8.893, 4.405, 3.157], [4.614, 6.58, 7.3], [2.455, 0.978, 2.531], [1.873, 6.46, 10.512], [2.062, 11.55, 10.974], [9.939, 9.715, 7.249], [4.603, 8.873, 11.501], [7.871, 6.572, 0.192], [4.811, 2.882, 2.497]], "O": [[2.816, 10.859, 2.942], [8.943, 2.722, 2.402], [1.564, 2.149, 10.515], [9.031, 7.766, 11.078], [6.25, 1.982, 6.752], [2.214, 9.999, 6.672], [3.695, 0.672, 11.111], [9.451, 10.176, 1.092], [10.513, 2.177, 11.088], [6.371, 9.255, 7.013], [7.186, 5.143, 3.313], [5.93, 3.012, 1.044], [10.021, 11.418, 3.563], [2.282, 11.076, 9.099], [11.442, 2.007, 8.063], [3.444, 7.384, 10.902], [3.77, 8.201, 7.589], [0.762, 0.968, 3.414], [11.262, 8.377, 7.139], [5.707, 6.388, 5.799], [5.132, 9.011, 4.427], [7.352, 7.486, 1.706], [8.813, 9.833, 5.734], [1.493, 0.632, 0.93], [7.662, 0.649, 1.434], [7.979, 0.808, 10.583], [1.397, 3.177, 6.196], [10.57, 5.316, 3.259], [0.053, 11.37, 10.711], [10.253, 5.34, 7.141], [10.683, 7.651, 1.666], [5.415, 10.61, 0.333], [6.142, 6.913, 8.644], [9.256, 10.126, 8.951], [2.119, 4.632, 10.693], [4.371, 8.523, 1.589], [4.489, 0.869, 2.557], [4.037, 3.416, 6.053], [10.541, 2.128, 5.415], [0.409, 6.82, 11.639], [0.657, 8.898, 4.374], [3.118, 2.686, 1.458], [6.438, 5.519, 11.21], [4.664, 9.662, 9.596], [1.326, 6.296, 2.538], [8.522, 5.476, 9.786], [2.59, 9.949, 11.669], [7.54, 7.921, 4.437], [8.747, 7.768, 7.836], [7.407, 4.817, 7.449], [8.881, 5.258, 1.114], [4.711, 4.993, 8.494], [10.92, 11.263, 7.195], [1.303, 6.828, 8.851], [8.729, 4.019, 5.046], [6.327, 11.47, 5.037], [3.947, 2.182, 8.781], [5.962, 2.288, 4.024], [6.574, 3.175, 9.695], [7.552, 10.294, 3.252], [11.348, 4.513, 9.639], [2.985, 2.29, 3.916], [3.044, 5.765, 6.553], [0.095, 10.091, 1.748], [4.599, 11.533, 7.395], [0.034, 4.239, 0.8], [6.256, 8.126, 11.217], [4.5, 4.522, 3.388]]}}, "run_times": ["melt and quench on the learned potential PET-MAD-S 1.6 (with VASP's single points, to correct its pressure), 6 runs (98 to 104 atoms): 6,597 to 9,276 s each on 4 vCPUs (AMD EPYC).", "r²SCAN+rVV10 relaxation in VASP, 6 runs (98 to 104 atoms): 913 to 5,728 s each on 16 vCPUs (AMD EPYC, Intel Xeon).", "r²SCAN response to a field in VASP, 4 runs (98 to 99 atoms): 2,999 to 11,241 s each on 16 vCPUs (AMD EPYC).", "r²SCAN response to a field in VASP (again, by damped steps, as the Born charges had missed their sum rule), 2 runs (98 atoms): 3,598 to 3,612 s each on 16 vCPUs (AMD EPYC, Intel Xeon).", "r²SCAN+rVV10 force constants in VASP, 3 runs (98 to 99 atoms): 681 to 1,165 s each on 16 vCPUs (AMD EPYC, Intel Xeon).", "r²SCAN+rVV10 elastic constants in VASP, 5 runs (98 to 104 atoms): 1,013 to 2,082 s each on 16 vCPUs (AMD EPYC, Intel Xeon).", "HSE06 levels in VASP, 4 runs (98 to 99 atoms): 376 to 487 s each on 16 vCPUs (AMD EPYC, Intel Xeon).", "r²SCAN optical spectrum in VASP, 4 runs (98 to 99 atoms): 723 to 1,284 s each on 16 vCPUs (AMD EPYC, Intel Xeon).", "r²SCAN+rVV10 elastic constants in VASP, with no result: 1,621 s on 16 vCPUs (AMD EPYC).", "r²SCAN response to a field in VASP (again, by damped steps, as the Born charges had missed their sum rule), with no result: 8,446 s on 16 vCPUs (AMD EPYC)."]}